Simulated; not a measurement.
{"formula": "CaPtCuAl5", "space_group": "Imm2", "property": "optical response and colour of a metal", "method": {"name": "r²SCAN", "program": "dft", "known_error": "In our tests on 21 metals, its reflectance near 633 nm missed the measured one by 4 percentage points in the median, but by 19 to 28 in copper, TiN and AuAl₂, and in an earlier test by 38 in VN."}, "notes": ["The spectrum is that of independent particles, without local fields or spin–orbit coupling. The free electrons' damping isn't calculated, but taken as 0.1 eV. The transitions between bands are smeared by 0.1 eV, and their lifetimes, which would smooth peaks and dips, are left out.", "A reflectance is a flat surface's at normal incidence, and the colour is that of its mirror reflection in daylight. They and ε are means over polarisations. The film is free-standing and has that mean ε, and the sunlight is AM1.5G. The sphere is far smaller than the wavelength, and a value for a range is a mean over photon energy. The dip is the lowest clear local minimum from 390 to 750 nm, and its place is only rough.", "The lowest plasmon is taken as the first energy at which ε₁ rises through zero with an ε₂ under 2, or under 5 if that zero is sharp. The strongest peak of energy loss can lie far higher. Over 8 eV ε₁ often grazes zero, so the plasmon can be many eV wide, and another zero could have counted. Its energy hasn't been tested against measurement."], "values": {"unscreened_plasma_energy_of_free_electrons_eV": 5.15, "least_unscreened_plasma_energy_over_polarisations_eV": 4.7, "polarisation_of_plasmon_and_onset": "along a", "lowest_plasmon_eV": 15.07, "interband_onset_eV": null, "reflectance_percent": {"450 nm": 61, "550 nm": 60, "633 nm": 57, "650 nm": 57}, "permittivity_at_633_nm": {"ε1": 2.2, "ε2": 27}, "dip_in_reflectance": {"wavelength_nm": 720, "reflectance_percent": 54}, "interband_ε2": {"0.5 eV": 27, "0.75 eV": 33, "1 eV": 32, "1.25 eV": 29, "1.5 eV": 25, "2 eV": 27, "3 eV": 17, "5 eV": 5.2}, "colour_CIELAB": {"L*": 82, "a*": -2, "b*": -2, "C*": 3}, "sunlight_absorbed_by_an_opaque_piece_percent": 38, "daylight_through_a_10_nm_film_percent": 16, "width_of_hyperbolic_range_eV": 0.0, "absorption_of_a_small_sphere_in_water_um2_per_um3": {"400 to 700 nm": 12, "700 to 1350 nm": 5.1}, "mean_interband_ε2_from_800_to_2500_nm": 30}, "structure": {"cell": {"a": 3.984, "b": 7.336, "c": 9.687}, "sites": [["Ca", "2a", 0, 0, 0], ["Pt", "2b", 0, 0.5, 0.242], ["Cu", "2b", 0, 0.5, 0.7487], ["Al", "2b", 0, 0.5, 0.9919], ["Al", "4d", 0, 0.186, 0.3447], ["Al", "4d", 0, 0.1903, 0.6527]], "relaxed_in": "r²SCAN", "starting_structure": "a calculated one from the Open Quantum Materials Database"}, "ground_state": {"method": "r²SCAN", "program": "dft", "energy_above_hull_meV_per_atom": 40, "magnetic_order": "none"}, "notes_on_the_results": {"notes": ["The free electrons' plasma energy is 5.15 eV (5.6 along a, 5.1 along b and 4.7 along c). The plasmon is given for light polarised along a, where the crystal conducts best. That polarisation's ε₁ first rises through zero at 1.68 eV, but with an ε₂ of 20 that is too damped to count as a plasmon. The lowest zero that is sharp, or has little loss, is the plasmon at 15.07 eV.", "Up to 8 eV, the mean ε₂ of the transitions between bands has local peaks of 33 at 0.9 eV and 27 at 2.1 eV. For light polarised along a, the ε₂ of the transitions between bands is already over 1 at 0.3 eV, the lowest energy that is looked at, so no onset is given. A clear window, in which it stays under 1 just above the plasmon, is looked for only where the plasmon lies under 5 eV.", "At 633 nm, by axis, ε is 3.5 + 24i along a, 4.5 + 27i along b and −1.3 + 30i along c. Depending on the polarisation, it reflects 55% along a, 56% along b and 61% along c, a contrast of 6 points.", "The absorption of a small sphere of it in water has no strong, clear peak between 0.5 and 5 eV, but rises to 97 μm² per μm³ by 5 eV. The sphere's plasmon needs ε₁ near −3.5 and a small ε₂.", "From 0.95 eV to 1.68 eV, ε₁ is negative for one polarisation and positive for another, and that is the widest of several such stretches. But to count as hyperbolic it has to be larger in size than ε₂ in both, and no such range is 0.05 eV wide. Within that stretch it comes nearest at 1.16 eV, where ε is −12 + 35i along a, −6.3 + 27i along b and 7.7 + 31i along c."]}, "run_times": {"this_property": ["r²SCAN single point with independent-particle optics (8 atoms, 432 k-points, 216-point k-mesh for the optics, 85 bands, k·p interpolation between the k-points): 60 s on 4 vCPUs (AMD EPYC)."]}}